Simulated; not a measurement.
{"formula": "LaZn2PN4", "space_group": "I-42m", "property": "spin–orbit splittings at the band edges", "method": {"name": "r²SCAN with spin–orbit coupling", "program": "dft", "known_error": "In our tests on 11 semiconductors with no atom heavier than tellurium, r²SCAN's split-off energies were typically 5% under the measured ones (in Carrier and Wei, arXiv:cond-mat/0403409), while its gaps are usually too narrow, and its spin splittings have had only one test against measurement (Sakano et al., arXiv:1205.3005)."}, "notes": ["The bands, and so the gap, were made self-consistent with spin–orbit coupling, with no atom moved.", "Coordinates of k are in the reciprocal axes of the conventional cell.", "The remaining notes are on the crystal's structure and ground state.", "The gap in r²SCAN is typically 20 to 30% too narrow, by our tests."], "structure": {"cell": {"a": 5.23, "c": 6.98}, "sites": [["La", "2a", 0, 0, 0], ["Zn", "4d", 0, 0.5, 0.25], ["P", "2b", 0, 0, 0.5], ["N", "8i", 0.1849, 0.1849, 0.3655]], "relaxed_in": "r²SCAN", "starting_structure": "a calculated one from the Alexandria database"}, "values": {"r²SCAN_gap_without_the_coupling_eV": 2.28, "r²SCAN_gap_with_the_coupling_eV": 2.28, "valence_top_at": "zone-boundary point k = (0.5, 0.5, 0)", "conduction_bottom_at": "Γ", "valence_spin_splitting_meV": 0, "valence_spin_splitting_coefficient_α_eV_Å": "under 0.05", "conduction_spin_splitting_meV": 0, "conduction_spin_splitting_coefficient_α_eV_Å": "under 0.05"}, "ground_state": {"method": "r²SCAN", "program": "dft", "energy_above_hull_meV_per_atom": 0, "magnetic_order": "none"}, "notes_on_the_results": {"notes": ["Without the coupling, neither edge is a threefold level that lies clear of the other bands, so no split-off energy is given.", "Spins at the valence edge: the band's two branches lie within 1 meV of each other. Near the zone-boundary point k = (0.5, 0.5, 0) they have no splitting that is linear in k, or one with a coefficient under 0.05 eV Å.", "Spins at the conduction edge: the band's two branches lie within 1 meV of each other. Near Γ they have no splitting that is linear in k, or one with a coefficient under 0.05 eV Å."]}, "run_times": {"this_property": ["r²SCAN+SOC single point with band energies (8 atoms, 5×5×5 k-mesh, with a search for the band edges over many further k-points): 10 s on 16 vCPUs (AMD EPYC)."]}}